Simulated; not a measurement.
{"formula": "Sc2(SeO3)2(SeO4)", "space_group": "P2_1/c", "property": "Seebeck coefficient against doping and temperature", "of": {"carriers": "electrons"}, "method": {"name": "Boltzmann equation at a constant relaxation time, on HSE06's bands without spin–orbit coupling, as our own script fitted them to its levels and r²SCAN's", "program": "The DFT code and BoltzTraP2 26.3.1", "known_error": "In our only tests with gaps over 1 eV in r²SCAN, on three oxides and TiCoSb, whose gaps reach 2.2 eV, it fell short of all 14 measured coefficients, typically by a third. Those tests were with spin–orbit coupling. Our checks add no k-points between the lines that a note describes, so a value can occasionally be off by several times what they show, above all where many bands cross near an edge, as in a supercell."}, "notes": ["Each mass is that of one parabolic band with as many electrons and the same conductivity or Seebeck coefficient.", "The values without an axis are for grains of all orientations side by side. In so low a symmetry the axes are the conductivity's principal ones, which are found anew at each doping and temperature.", "While one sign of carrier conducts, the coefficient depends on how the relaxation time changes with energy, and not on its length. The second set of values has scattering in proportion to the density of states, which in doped crystals missed measurements by more, nearly always falling short, and sometimes had the wrong sign.", "The highest power factor is sought among the dopings of 10¹⁷ to 10²¹ per cm³ that give the coefficient the carriers' own sign, and leave the Fermi level within 0.5 eV of the gap.", "Doping only moves the Fermi level in the static crystal's bands, which is crude at 10²¹ per cm³. Phonon drag and polarons are left out, and whether the crystal can be so doped or so heated isn't calculated.", "The remaining notes are on the crystal's structure and ground state.", "The gap in r²SCAN is typically 20 to 30% too narrow, by our tests."], "caution": "Some of these results are doubtful; see the notes after them.", "structure": {"cell": {"a": 6.555, "b": 10.881, "c": 12.775, "beta": 104.01}, "sites": [["Sc", "4e", 0.1991, 0.1602, 0.409], ["Sc", "4e", 0.2688, 0.7093, 0.5368], ["Se", "4e", 0.1397, 0.6478, 0.7794], ["Se", "4e", 0.2869, 0.1039, 0.0454], ["Se", "4e", 0.3207, 0.5304, 0.1491], ["O", "4e", 0.0701, 0.1954, 0.0011], ["O", "4e", 0.0808, 0.2208, 0.7714], ["O", "4e", 0.0896, 0.5089, 0.815], ["O", "4e", 0.1236, 0.6305, 0.0864], ["O", "4e", 0.2294, 0.5282, 0.4784], ["O", "4e", 0.2734, 0.725, 0.8833], ["O", "4e", 0.2901, 0.6357, 0.6934], ["O", "4e", 0.3121, 0.0743, 0.5531], ["O", "4e", 0.4124, 0.1808, 0.9611], ["O", "4e", 0.4913, 0.1319, 0.3688]], "relaxed_in": "r²SCAN", "starting_structure": "a measured one from the Crystallography Open Database"}, "values": {"net_doping_per_cm3": [1e+18, 1e+19, 1e+20, 1e+21], "seebeck_coefficient_microvolt_per_K": {"300 K": [-704, -505, -309, -123], "600 K": [-759, -561, -362, -162], "900 K": [-785, -586, -388, -187]}, "seebeck_coefficient_with_scattering_by_density_of_states_microvolt_per_K": {"300 K": [-640, -442, -249, -95], "600 K": [-732, -534, -337, -146], "900 K": [-770, -572, -374, -176]}, "seebeck_coefficient_by_axis_microvolt_per_K": {"best conducting": {"300 K": [-706, -508, -312, -123], "600 K": [-755, -556, -358, -156], "900 K": [-776, -578, -379, -176]}, "second": {"300 K": [-704, -506, -309, -122], "600 K": [-760, -562, -363, -164], "900 K": [-786, -588, -389, -188]}, "third": {"300 K": [-691, -493, -298, -123], "600 K": [-775, -576, -378, -186], "900 K": [-813, -615, -416, -219]}}, "conductivity_over_relaxation_time_1e18_per_ohm_m_s": {"300 K": [0.0064, 0.064, 0.62, 5.0], "600 K": [0.004, 0.04, 0.39, 3.4], "900 K": [0.0029, 0.029, 0.29, 2.6]}, "conductivity_over_relaxation_time_by_axis_1e18_per_ohm_m_s": {"best conducting": {"300 K": [0.012, 0.12, 1.1, 9.1], "600 K": [0.0072, 0.072, 0.71, 6.2], "900 K": [0.0051, 0.051, 0.5, 4.4]}, "second": {"300 K": [0.0048, 0.048, 0.47, 3.7], "600 K": [0.003, 0.03, 0.3, 2.6], "900 K": [0.0022, 0.022, 0.22, 2.0]}, "third": {"300 K": [0.0028, 0.028, 0.27, 2.0], "600 K": [0.0018, 0.018, 0.18, 1.6], "900 K": [0.0014, 0.014, 0.14, 1.3]}}, "fermi_level_above_the_conduction_band_bottom_eV": {"300 K": [-0.15, -0.09, -0.03, 0.04], "600 K": [-0.37, -0.25, -0.12, 0.01], "900 K": [-0.59, -0.41, -0.23, -0.04]}, "conductivity_mass_in_electron_masses": {"300 K": [4.4, 4.4, 4.5, 5.7], "600 K": [7.0, 7.0, 7.1, 8.2], "900 K": [9.7, 9.7, 9.8, 11]}, "seebeck_mass_in_electron_masses": {"300 K": [5.1, 5.1, 5.1, 4.6], "600 K": [3.9, 3.9, 3.9, 3.4], "900 K": [3.2, 3.2, 3.1, 2.9]}, "highest_power_factor_over_relaxation_time_1e10_W_per_m_K2_s": {"300 K": 8.8, "600 K": 9.4, "900 K": 9.1}, "doping_at_that_power_factor_per_cm3": {"300 K": 5e+20, "600 K": 7e+20, "900 K": 9e+20}, "seebeck_coefficient_at_that_power_factor_microvolt_per_K": {"300 K": -181, "600 K": -196, "900 K": -197}, "gap_of_these_bands_eV": 5.66}, "ground_state": {"method": "r²SCAN", "program": "dft", "energy_above_hull_meV_per_atom": 0, "magnetic_order": "none"}, "notes_on_the_results": {"notes": ["The bands are r²SCAN's, corrected by a fit to HSE06's own levels at 34 k-points. Near the edges the fit misses a point that is left out of it by about 5 meV, on average.", "The bands have a gap of 5.66 eV, against a gap of 4.49 eV in r²SCAN.", "These bands leave out spin–orbit coupling, which in so large a cell could need more than the 108 GiB of memory that we gave a run. It would change the coefficient wherever it splits or moves a band's edge. In the DFT code's r²SCAN, the bands have a gap of 4.48 eV with it, and a gap of 4.48 eV without.", "The sums count the calculated bands' states within 1.2 eV of the band edges, with BoltzTraP2's limit on the Fermi function's argument (fd._FD_XMAX) set to 60. For the second set, our script finds the mean squared velocity at each energy in bins of 0.005 meV, on up to eight randomly shifted k-meshes.", "BoltzTraP2 interpolated the bands from 210 k-points that symmetry leaves distinct, and misses further points near the edges by about 2 meV. The crystal's lattice planes lie up to 12.4 Å apart, so each k-point near a band edge was put on a line of 12 across the zone, at right angles to those planes. As a check, the sums were repeated with lines of half as many, and with a Fourier series that is smoother from one line to the next, each time with other random shifts. That changes the given tables of Seebeck coefficients and conductivities by 4% or less, with a coefficient's size taken as at least 86 μV/K and at most 500."]}, "run_times": {"this_property": ["r²SCAN single point with band energies, 4 runs (60 atoms, 16 k-points): from 22 s (bands at 4 k-points) to 64 s (bands at 32 k-points) on 16 vCPUs (Intel Xeon), summing to 3.1 min.", "Gaussian-process model of a hybrid's correction to the bands, 3 runs: 1 to 2 s each on 4 vCPUs (Intel Xeon), summing to 4 s.", "HSE06 single point with band energies, 5 runs (60 atoms, 6 k-points, bands at 6 k-points, light settings): 50 s to 2.4 min each on 32 vCPUs (Intel Xeon), summing to 6.4 min.", "r²SCAN single point with band energies, 3 runs (60 atoms, 16 k-points): from 60 s (bands at 51 k-points) to 2.5 min (bands at 52 k-points) on 16 vCPUs (Intel Xeon), summing to 5.7 min.", "BoltzTraP2, band interpolation and Boltzmann transport, 3 runs (60 atoms, 55 bands): from 68 s (108 irreducible k-points) to 86 s (210 irreducible k-points) on 4 vCPUs (AMD EPYC), summing to 3.9 min.", "Together these used 6.1 vCPU-hours."]}}